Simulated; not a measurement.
{"formula": "Ag2MgGeS4", "space_group": "Pmn2_1", "property": "large polarons", "method": {"name": "r²SCAN, by Fröhlich's model and Feynman's solution of it, from the band masses, the Born charges and the vibrations at Γ", "program": "dft", "known_error": "In our tests on six simple semiconductors and halides, the electrons' coupling lay within 20% of the value that follows from measurements in five (listed by Devreese, arXiv:cond-mat/0004497) and was half of it in CuCl (whose measured phonon we took from memory), and holes, edges of d or f bands and compounds of Pb, Bi or Po weren't tested."}, "notes": ["Masses are in electron masses, at the polar phonons' energy from each band edge, and α is the Fröhlich coupling. The model leaves out short-range forces, which can trap a carrier whatever its α.", "The remaining notes are on the crystal's structure and ground state.", "r²SCAN puts Cu's and Ag's filled d levels too high, so such a compound's gap is typically 0.6 to 1.1 eV too narrow, and can close."], "structure": {"cell": {"a": 7.688, "b": 7.071, "c": 6.581}, "sites": [["Ag", "4b", 0.2413, 0.174, 0], ["Mg", "2a", 0, 0.3541, 0.4787], ["Ge", "2a", 0, 0.6713, 0.9849], ["S", "2a", 0, 0.3826, 0.8527], ["S", "2a", 0, 0.6659, 0.3224], ["S", "4b", 0.2366, 0.8291, 0.8824]], "relaxed_in": "r²SCAN", "starting_structure": "a calculated one from the Alexandria database"}, "values": {"electron_frohlich_coupling": 0.501, "electron_polaron_binding_meV": 19, "electron_polaron_mass_m_e": 0.26, "hole_frohlich_coupling": 1.11, "hole_polaron_binding_meV": 43, "hole_polaron_mass_m_e": 1.3, "mean_longitudinal_polar_phonon_meV": 38}, "ground_state": {"method": "r²SCAN", "program": "dft", "energy_above_hull_meV_per_atom": 8, "magnetic_order": "none"}, "notes_on_the_results": {"notes": ["ε∞ is 5.60 and ε₀ is 7.96, and 1/ε∞ − 1/ε₀, as a mean over directions, is 0.0531. The longitudinal polar modes that screen most lie between 22 and 52 meV.", "Electrons, at Γ: the conductivity mass is 0.24, and α uses ⟨√m⟩² = 0.24. Summed over the polar modes, α is 0.50, and with a mean phonon of 38 meV the length √(ħ/2mω) is 20.2 Å. The polaron is bound by 19.4 meV, and its mass is 0.26.", "Holes, at Γ: the conductivity mass is 0.93, and α uses ⟨√m⟩² = 1.3. Summed over the polar modes, α is 1.11, and with a mean phonon of 38 meV the length √(ħ/2mω) is 8.9 Å. The polaron is bound by 43.3 meV, and its mass is 1.3. With the band's anisotropy, the coupling is taken to add to the polaron's mass as α = 1.81 would in a round band. By direction and band, the masses run from about 0.31 to 4.1 or more, so one mass stands for them only roughly."]}, "run_times": {"this_property": ["r²SCAN DFPT Γ-point phonons, permittivity and Born charges with their ground state (16 atoms, 48 k-points, further k-points of its own for the field's response): 1.7 min on 16 vCPUs (AMD EPYC).", "r²SCAN single point with band energies (16 atoms, 36 k-points, bands at 56 k-points): 14 s on 16 vCPUs (AMD EPYC).", "Together these used 31 vCPU-minutes."]}}